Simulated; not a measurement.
{"formula": "HfZr3Zn8", "space_group": "P3m1", "property": "relaxed structure and formation energy", "method": {"name": "r²SCAN", "program": "dft", "known_error": "On alloys and other crystals with few anions or none in our tests, it missed measured formation enthalpies by 0.05 eV per atom and volumes by 1.5% on average. Its competing phases and elements may have used any of our builds. Put on one zero, their energies agreed within 0.13 meV per atom in nine of ten, but about one magnetic run in fifty ended in another state."}, "notes": ["A learned potential took the relaxation's first steps, and DFT finished it. No distortion of lower symmetry was looked for, except any that an order of spins or orbitals brings, so the crystal may be unstable against one.", "The values with spin–orbit coupling rest on a further run, with no atom moved and the spins started along c. All the others leave it out.", "The hull is built from a list of measured and predicted phases of these elements, in the same method. Most of those were relaxed by a learned potential and then loosely by DFT, which in a few left the potential's cell as it was.", "In our tests the cohesive energies of 22 transition metals missed by 0.4 eV per atom on average, and a compound carries its elements' errors in proportion.", "The states at the Fermi level are averaged over about 0.1 eV.", "A label such as Zr1 counts that element's sites, in the structure's order.", "The formation energy is relative to hcp Hf, ω-Zr (lower in r²SCAN than its usual form) and hcp Zn.", "Our list of phases has no other structure of this formula, so none was compared.", "r²SCAN can give a metal moments that are too large, or that the real one lacks, and can choose the wrong order."], "values": {"formation_energy_eV_per_atom": -0.344, "energy_above_hull_meV_per_atom": 9, "cohesive_energy_eV_per_atom": 3.28, "band_gap_eV": 0.0, "states_at_fermi_level_per_eV_per_atom": 0.41, "unenhanced_sommerfeld_coefficient_mJ_per_K2_per_mol_of_atoms": 0.97, "density_g_per_cm3": 8.2, "volume_Å3_per_atom": 16.46, "magnetic_order": "ferromagnetic", "kind_of_order_is_decided_in_this_method": true, "net_moment_μB_per_formula_unit": 4.39, "formation_energy_with_spin_orbit_eV_per_atom": -0.344, "band_gap_with_spin_orbit_eV": 0.0, "states_at_fermi_level_with_spin_orbit_per_eV_per_atom": 0.41, "dimensions_of_bonding": 3, "is_polar": true, "nearest_neighbours_Å": {"Zn–Zn": 2.53, "Hf–Zn": 3.02, "Zr–Zn": 3.02}, "neighbours": {"Hf": "12 Zn (9 at 3.02 and 3 at 3.06 Å) and 4 Zr (1 at 3.08 and 3 at 3.21 Å)", "Zr1": "12 Zn (6 at 3.03, 3 at 3.04 and 3 at 3.06 Å), 1 Hf at 3.08 Å and 3 Zr at 3.21 Å", "Zr2": "12 Zn (6 at 3.03, 3 at 3.04 and 3 at 3.06 Å) and 4 Zr (1 at 3.09 and 3 at 3.21 Å)", "Zr3": "12 Zn (3 at 3.02, 6 at 3.03 and 3 at 3.06 Å), 1 Zr at 3.09 Å and 3 Hf at 3.21 Å", "Zn1": "6 Zn (3 at 2.61 and 3 at 2.62 Å) and 6 Zr at 3.06 Å [icosahedron]", "Zn2": "6 Zn at 2.60 Å, 3 Zr at 3.06 Å and 3 Hf at 3.06 Å [icosahedron]", "Zn3": "6 Zn at 2.54 to 2.68 Å, 4 Zr (1 at 3.02, 2 at 3.03 and 1 at 3.04 Å) and 2 Hf at 3.02 Å [icosahedron]", "Zn4": "6 Zn at 2.53 to 2.68 Å, 1 Hf at 3.02 Å and 5 Zr (4 at 3.03 and 1 at 3.04 Å) [icosahedron]"}, "lowest_mixture_of_other_formulas": [{"formula": "ZrZn2", "space_group": "Fd-3m", "share_of_atoms": 0.75, "formation_energy_eV_per_atom": -0.374, "structure_is_from": "the Materials Project"}, {"formula": "HfZn2", "space_group": "Fd-3m", "share_of_atoms": 0.25, "formation_energy_eV_per_atom": -0.288, "structure_is_from": "the Materials Project"}], "energy_above_that_mixture_meV_per_atom": 9}, "structure": {"cell": {"a": 5.214, "c": 8.39}, "sites": [["Hf", "1a", 0, 0, 0], ["Zr", "1a", 0, 0, 0.3674], ["Zr", "1b", "1/3", "2/3", 0.4994], ["Zr", "1b", "1/3", "2/3", 0.8677], ["Zn", "1c", "2/3", "1/3", 0.4332], ["Zn", "1c", "2/3", "1/3", 0.9335], ["Zn", "3d", 0.4955, 0.5045, 0.1824], ["Zn", "3d", 0.838, 0.162, 0.6845]], "relaxed_in": "r²SCAN", "before_relaxation": {"source": "a calculated one from the Alexandria database", "space_group": "P3m1", "cell": {"a": 5.266, "c": 8.418}, "sites": [["Hf", "1a", 0, 0, 0], ["Zr", "1a", 0, 0, 0.3675], ["Zr", "1b", "1/3", "2/3", 0.4998], ["Zr", "1b", "1/3", "2/3", 0.868], ["Zn", "1c", "2/3", "1/3", 0.4334], ["Zn", "1c", "2/3", "1/3", 0.9336], ["Zn", "3d", 0.4949, 0.5051, 0.1828], ["Zn", "3d", 0.8386, 0.1614, 0.6846]]}}, "notes_on_the_results": {"notes": ["The relaxed crystal is itself among the listed phases, one from Alexandria."]}, "run_times": {"relaxation_and_ground_state": ["The learned potential PET-MAD, first guess at the structure, which DFT may not use (12 atoms): 9 s on 4 vCPUs (Intel Xeon).", "r²SCAN single point, 11 runs (12 atoms): from 20 s (75 k-points, spin-polarised) to 55 s (240 k-points, spin-polarised, light settings) on 4 vCPUs (AMD EPYC), summing to 6.8 min.", "r²SCAN single point, 27 runs (spin-polarised): from 19 s (24 atoms, 144 k-points, light settings) to 93 s (48 atoms, 60 k-points, light settings) on 16 vCPUs (AMD EPYC), summing to 17 min.", "r²SCAN relaxation, 2 runs (spin-polarised): 20 s (12 atoms, 240 k-points, 5 steps) and 32 s (24 atoms, 144 k-points, 4 steps) on 16 vCPUs (AMD EPYC).", "r²SCAN single point with band energies (12 atoms, 450 k-points, bands at 173 k-points, spin-polarised): 59 s on 16 vCPUs (AMD EPYC).", "r²SCAN single point with density of states (12 atoms, 144 k-points, 1,152-point k-mesh for the density of states, spin-polarised): 30 s on 16 vCPUs (AMD EPYC).", "r²SCAN+SOC single point with density of states (12 atoms, 144 k-points, 1,152-point k-mesh for the density of states): 1.8 min on 16 vCPUs (AMD EPYC).", "Together these used 6.1 vCPU-hours."]}}